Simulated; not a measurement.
{"reaction": "P(OEt)3 + H2O → P(OH)(OEt)2 + EtOH", "what": "Exchange of OEt in triethoxyphosphine with H2O, in the gas", "ligands": {"OEt": "ethoxo", "OH": "hydroxo"}, "about": "Each species is calculated as one uncharged molecule in vacuum, in its lowest form found, whatever its form in a real solid, liquid or vapour. Molecules are chosen to fill series, and some have never been made.", "series": ["Exchange of OEt in M(OEt)3 with H2O, in the gas", "Exchange of X in PX3 with H2O, in the gas"], "method": {"program": "The DFT code, in Gaussian basis sets, with all electrons and scalar relativity (X2C).", "structures": "Shapes, conformers and spins were searched with the learned potential OrbMol-v2. The lowest few of each spin were then relaxed in PBE0-D3(BJ), which also gave the harmonic vibrations. That used x2c-TZVPPall on C and H, and the energies' basis on other atoms.", "energies": "Single points on those structures, each with a search for lower electronic states, in x2c-TZVPPall (quadruple zeta from K on) with added diffuse functions, and with no counterpoise correction. Open shells are unrestricted, and so is a singlet where that lowers it. Each species has the spin that is lowest in ωB97M-V, which is the main method. ωB97M(2) is a double hybrid.", "CCSD(T)": "On restricted Hartree–Fock orbitals, in x2c-TZVPPall, plus MP2's change on going to x2c-QZVPPall with added diffuse functions. Hf to Hg instead have cc-pwCVTZ-PP and cc-pwCVQZ-PP, with core potentials. The valence is correlated, with any shells just under it, and the rest is frozen. It isn't extrapolated to a complete basis.", "thermal_terms": "An ideal gas at 1 bar, of rigid rotors with PBE0-D3(BJ)'s unscaled harmonic vibrations. The entropy of modes under about 100 cm⁻¹ is damped by Grimme's formula. Only one conformer counts, so entropies and free energies of floppy molecules are rough. All the methods share these terms, and the spin–orbit shift.", "charges_and_bond_orders": "Intrinsic charges and spin populations come from the DFT code's own form of intrinsic atomic orbitals, and bond orders are Wiberg–Mayer indices in similar orbitals.", "spin_orbit_coupling": "Only degenerate radicals' first-order lowering is counted, from their PBE0 orbitals, or for a free atom from the DFT code's built-in PBE atom."}, "check_against_measurements": "This reaction counts as unchecked, as the check had too few cases like it. On 30 measured exchange enthalpies (nearly all the mean, per ligand, of replacing all of a centre's halides, methyls or hydrides with HF or water), ωB97M-V is off by a mean of 5 kJ/mol (11%), and passes the marks that were set beforehand.", "check_of_the_search": "Of 139 random reactions that were searched again, with 2.5 times the effort and other random starts, 0 of 263 species and 2 of 32 saddles came out over 4 kJ/mol lower. The largest fall in a barrier was 41 kJ/mol (13%). The reaction enthalpies moved by a mean of 0.1 kJ/mol (0.04%). That leaves out 1 whose repeat hadn't ended.", "products_less_reactants": {"enthalpy_at_298_K_kJ_per_mol": {"ωB97M-V": 10.0, "PBE0-D3(BJ)": 9.4, "r²SCAN-D4": 8.8, "ωB97M(2)": 11.3, "CCSD(T)": 12.9}, "agreement": "The 5 values agree on its sign. They span 4 kJ/mol, or 41% of ωB97M-V's.", "its_parts_kJ_per_mol": {"ωB97M-V electronic energy": 8.6, "spin–orbit shift": 0.0, "PBE0-D3(BJ) zero-point energy": 4.8, "heating to 298 K": -3.4}, "PBE0-D3(BJ)_entropy_at_298_K_J_per_mol_K": 28, "ωB97M-V_Gibbs_energy_at_1_bar_kJ_per_mol": {"298 K": 2, "500 K": -5, "700 K": -13}, "D3(BJ)_dispersion's_part_of_PBE0's_value_kJ_per_mol": 7.6}, "barrier": {"path": "One step, in the reactant's spin, in which one molecule of the co-reactant binds to the centre, and passes a hydrogen to the leaving ligand's donor atom. No other mechanism was searched, and one may be faster. Any complex of the two reactants isn't calculated here. Where a Lewis acid meets a base such as NH3 or H2O, the barrier from their complex can be higher by 100 kJ/mol or more.", "search": "It's the lowest found in 48 tries with the learned potential OrbMol-v2, refined in PBE0-D3(BJ). Only the potential's own saddle, which lies close by, was followed downhill to both sides.", "check_against_measurements": "This kind of step is unchecked, as the check had no such case. A check on 9 measured activation energies (of β-hydride elimination from alkyls of B, Al and Ga, and of the decay of SiH4, Si2H6 and GeH4) missed its marks, as only 5 gave a saddle in PBE0. With ωB97M-V added for such saddles, 9 of the same cases give one, and ωB97M-V is off by a mean of 10 kJ/mol (6.3%), and most on Si2H6, whose saddle lies under its products. Its changes between like molecules are 83% off, and too few are clear for a verdict.", "from_the_separate_reactants_to_the_saddle_without_tunnelling": {"enthalpy_at_298_K_kJ_per_mol": {"ωB97M-V": 152.5, "PBE0-D3(BJ)": 149.8, "r²SCAN-D4": 138.1, "ωB97M(2)": 157.2, "CCSD(T)": 162.0}, "agreement": "The 5 values agree on its sign. They span 24 kJ/mol, or 16% of ωB97M-V's.", "its_parts_kJ_per_mol": {"ωB97M-V electronic energy": 151.4, "spin–orbit shift": 0.0, "PBE0-D3(BJ) zero-point energy": 7.0, "heating to 298 K": -5.9}, "PBE0-D3(BJ)_entropy_at_298_K_J_per_mol_K": -163, "ωB97M-V_Gibbs_energy_at_1_bar_kJ_per_mol": {"298 K": 201, "500 K": 234, "700 K": 266}, "D3(BJ)_dispersion's_part_of_PBE0's_value_kJ_per_mol": -9.2}, "saddle_in_PBE0-D3(BJ)": {"imaginary_wavenumber_cm⁻¹": 215, "breaking": [{"bond": "O–H", "length_Å": 1.528, "order": 0.19}, {"bond": "P–O", "length_Å": 2.094, "order": 0.33}], "forming": [{"bond": "O–H", "length_Å": 1.012, "order": 0.63}, {"bond": "P–O", "length_Å": 1.995, "order": 0.46}], "moving_hydrogen's_intrinsic_charge_e": 0.39, "centre's_intrinsic_charge_e": 1.21, "atoms_Å": "P 0.000 0.000 0.000; C 1.121 1.657 -3.438; C 0.862 1.726 -1.954; O 0.619 0.412 -1.466; H 1.977 1.015 -3.650; H 1.331 2.654 -3.832; H 0.257 1.255 -3.970; H -0.001 2.361 -1.731; H 1.721 2.148 -1.426; C -0.397 2.734 2.366; C 0.584 1.617 2.118; O 0.633 1.285 0.732; H -0.171 3.595 1.735; H -1.413 2.398 2.161; H -0.341 3.049 3.411; H 1.600 1.927 2.372; H 0.323 0.738 2.705; C -3.730 1.050 -2.026; C -2.419 0.352 -1.762; O -1.757 0.939 -0.644; H -4.410 0.946 -1.178; H -4.215 0.617 -2.903; H -3.570 2.113 -2.209; H -1.738 0.449 -2.607; H -2.569 -0.718 -1.581; O -1.404 -0.099 1.414; H -2.103 0.579 0.237; H -1.545 -1.040 1.521"}}, "rates": {"method": "Transition-state theory for this one path, with no tunnelling or recrossing, for a free precursor molecule in 100 Pa of the co-reactant. It's capped where the step or its reverse would outrun the collisions of hard spheres 5 Å across. Where the two bind by over about 90 kJ/mol, most of the precursor can be held as their complex, and reacts more slowly than this. It's the forward rate alone, in the high-pressure limit, so a small molecule at a reactor's pressure can be far slower, and a surface far faster. The rates aren't checked against measurements, and an error of 10 kJ/mol changes one 8-fold at 300 °C. The methods share their entropies, whose error can be tenfold too, and isn't in the spread.", "200 °C": {"log10_of_the_rate_per_s": {"ωB97M-V": -15.3, "PBE0-D3(BJ)": -15.0, "r²SCAN-D4": -13.8, "ωB97M(2)": -15.9, "CCSD(T)": -16.4}, "spread_across_methods_in_powers_of_ten": 2.6, "in_ωB97M-V": {"set_by": "the saddle", "ΔH_kJ_per_mol": 152, "log10_of_the_prefactor_of_exp(−ΔH/RT)_per_s": 1.5}}, "300 °C": {"log10_of_the_rate_per_s": {"ωB97M-V": -12.3, "PBE0-D3(BJ)": -12.1, "r²SCAN-D4": -11.0, "ωB97M(2)": -12.7, "CCSD(T)": -13.2}, "spread_across_methods_in_powers_of_ten": 2.2, "in_ωB97M-V": {"set_by": "the saddle", "ΔH_kJ_per_mol": 153, "log10_of_the_prefactor_of_exp(−ΔH/RT)_per_s": 1.6}}, "400 °C": {"log10_of_the_rate_per_s": {"ωB97M-V": -10.2, "PBE0-D3(BJ)": -9.9, "r²SCAN-D4": -9.0, "ωB97M(2)": -10.5, "CCSD(T)": -10.9}, "spread_across_methods_in_powers_of_ten": 1.9, "in_ωB97M-V": {"set_by": "the saddle", "ΔH_kJ_per_mol": 153, "log10_of_the_prefactor_of_exp(−ΔH/RT)_per_s": 1.7}}}, "species": [{"species": "P(OEt)3", "name": "triethoxyphosphine", "formula": "C6H15O3P", "spin": "singlet", "starts_relaxed": {"by the learned potential": 48, "by DFT, until clearly higher": 3}, "in_PBE0-D3(BJ)": {"bonds_to_the_centre": [{"ligand": "OEt", "count": 1, "distances_Å": {"P–O": 1.609}, "bond_order": 0.87, "relaxed_force_constant_N_per_m": 453, "ligand's_intrinsic_charge_e": -0.4}, {"ligand": "OEt", "count": 1, "distances_Å": {"P–O": 1.628}, "bond_order": 0.81, "relaxed_force_constant_N_per_m": 429, "ligand's_intrinsic_charge_e": -0.42}, {"ligand": "OEt", "count": 1, "distances_Å": {"P–O": 1.642}, "bond_order": 0.8, "relaxed_force_constant_N_per_m": 389, "ligand's_intrinsic_charge_e": -0.43}], "angles_degrees": {"O–P–O": [96, 98, 104]}, "centre's_charge_e": {"intrinsic": 1.24, "Bader": 2.3}, "dipole_moment_D": 1.52, "highest_filled_level_eV": -6.83, "orbital_gap_eV": 6.71, "zero_point_energy_kJ_per_mol": 562.6, "entropy_at_298_K_J_per_mol_K": 482, "strongest_harmonic_infrared_bands_[cm⁻¹,km/mol]": [[738, 126], [794, 88], [959, 151], [1080, 264], [1094, 302]], "atoms_Å": "P 0.000 0.000 0.000; C 1.213 1.143 -3.532; C 0.929 1.404 -2.077; O 0.747 0.145 -1.418; H 2.099 0.518 -3.648; H 1.385 2.086 -4.055; H 0.372 0.636 -4.008; H 0.029 2.011 -1.951; H 1.759 1.928 -1.598; C 1.471 2.233 2.816; C 0.378 1.449 2.138; O 0.758 1.206 0.788; H 2.405 1.670 2.819; H 1.641 3.179 2.299; H 1.194 2.450 3.849; H 0.208 0.495 2.652; H -0.566 2.003 2.146; C -2.718 0.089 -2.152; C -2.542 0.022 -0.653; O -1.423 0.790 -0.224; H -2.821 1.124 -2.480; H -3.614 -0.458 -2.452; H -1.860 -0.351 -2.664; H -2.424 -1.019 -0.327; H -3.414 0.433 -0.141"}}, {"species": "H2O", "name": "water", "formula": "H2O", "smiles": "O", "spin": "singlet"}, {"species": "P(OH)(OEt)2", "name": "diethoxy(hydroxy)phosphine", "formula": "C4H11O3P", "spin": "singlet", "starts_relaxed": {"by the learned potential": 40, "by DFT, until clearly higher": 3}, "in_PBE0-D3(BJ)": {"bonds_to_the_centre": [{"ligand": "OH", "count": 1, "distances_Å": {"P–O": 1.652}, "bond_order": 0.81, "relaxed_force_constant_N_per_m": 387, "ligand's_intrinsic_charge_e": -0.43}, {"ligand": "OEt", "count": 1, "distances_Å": {"P–O": 1.604}, "bond_order": 0.88, "relaxed_force_constant_N_per_m": 469, "ligand's_intrinsic_charge_e": -0.4}, {"ligand": "OEt", "count": 1, "distances_Å": {"P–O": 1.628}, "bond_order": 0.81, "relaxed_force_constant_N_per_m": 429, "ligand's_intrinsic_charge_e": -0.42}], "angles_degrees": {"O–P–O": [97, 98, 103]}, "centre's_charge_e": {"intrinsic": 1.24, "Bader": 2.29}, "dipole_moment_D": 1.3, "highest_filled_level_eV": -6.94, "orbital_gap_eV": 6.73, "zero_point_energy_kJ_per_mol": 413.7, "entropy_at_298_K_J_per_mol_K": 428, "strongest_harmonic_infrared_bands_[cm⁻¹,km/mol]": [[785, 151], [959, 127], [972, 128], [1084, 370], [1115, 139]], "atoms_Å": "P 0.000 0.000 0.000; O -1.160 -0.651 0.980; H -1.073 -0.303 1.870; C -2.696 1.980 -2.034; C -2.011 0.706 -1.616; O -0.824 1.050 -0.890; H -3.595 1.749 -2.607; H -2.037 2.587 -2.656; H -2.984 2.570 -1.162; H -2.658 0.099 -0.979; H -1.725 0.105 -2.482; C 1.042 -3.221 -1.910; C 0.707 -2.422 -0.678; O 0.052 -1.222 -1.074; H 1.713 -2.661 -2.563; H 0.136 -3.458 -2.470; H 1.530 -4.157 -1.631; H 0.047 -2.986 -0.013; H 1.618 -2.178 -0.116"}}, {"species": "EtOH", "name": "ethanol", "formula": "C2H6O", "smiles": "CCO", "spin": "singlet"}], "run_times": ["search over shapes, conformers and spins, with the learned potential OrbMol-v2, 4 runs (3 to 25 atoms): 13 to 111 s each on 4 vCPUs (AMD EPYC).", "PBE0-D3(BJ) relaxations and vibrations, in the DFT code, 2 runs (19 to 25 atoms): 136 to 251 s each on 8 vCPUs (AMD EPYC, Intel Xeon).", "single points in four functionals, with PBE0's charges and bond orders, in the DFT code, 2 runs (19 to 25 atoms): 98 to 166 s each on 8 vCPUs (AMD EPYC).", "PBE0-D3(BJ) relaxations and vibrations, in the DFT code, 2 runs (3 to 9 atoms): 7 to 13 s each on 4 vCPUs (AMD EPYC).", "single points in four functionals, with PBE0's charges and bond orders, in the DFT code, 2 runs (3 to 9 atoms): 13 to 28 s each on 4 vCPUs (AMD EPYC).", "CCSD(T) in a triple-zeta basis, and MP2 in a quadruple-zeta one, in the DFT code (25 atoms): 26 s on one H100.", "CCSD(T) in a triple-zeta basis, and MP2 in a quadruple-zeta one, in the DFT code (3 atoms): 3 s on 4 vCPUs (AMD EPYC).", "CCSD(T) in a triple-zeta basis, and MP2 in a quadruple-zeta one, in the DFT code (19 atoms): 355 s on 16 vCPUs (AMD EPYC).", "CCSD(T) in a triple-zeta basis, and MP2 in a quadruple-zeta one, in the DFT code (9 atoms): 7 s on 8 vCPUs (AMD EPYC).", "search for the saddle point, with the learned potential OrbMol-v2 (28 atoms): 747 s on 4 vCPUs (AMD EPYC).", "PBE0-D3(BJ) saddle search and vibrations, in the DFT code (28 atoms): 128 s on 16 vCPUs (AMD EPYC).", "single points in four functionals, with PBE0's charges and bond orders, in the DFT code (28 atoms): 123 s on 16 vCPUs (AMD EPYC).", "CCSD(T) in a triple-zeta basis, and MP2 in a quadruple-zeta one, in the DFT code (28 atoms): 36 s on one H200."]}